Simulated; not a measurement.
{"formula": "C26H36N4O8Zn", "space_group": "P-1", "property": "relaxed structure and formation energy", "method": {"name": "r²SCAN+rVV10", "program": "dft", "known_error": "On molecular and organic crystals with hydrogen in our tests, none with a Hubbard U, it put 14 formation energies 0.1 eV per atom below their measured enthalpies, and made volumes 5% too small, on average. Its competing phases and elements may have used one too. Put on one zero, their energies agreed within 0.13 meV per atom in nine of ten, but about one magnetic run in fifty ended in another state."}, "notes": ["The hull is built from a list of measured and predicted phases of these elements, in the same method. Most of those were relaxed by a learned potential and then loosely by DFT, which in a few left the potential's cell as it was.", "The formation energy leaves out zero-point energy, which matters with so much hydrogen, and in our tests those of compounds rich in N–H bonds lay 0.06 to 0.19 eV per atom below their measured enthalpies.", "An organic compound can lie far above the hull and still keep, since its bonds change only over high barriers.", "The groups are judged by their atoms' distances, and leave out bonds to metals.", "A label such as N1 counts that element's sites, in the structure's order.", "The formation energy is relative to N₂ molecules, H₂ molecules, hcp Zn, graphite and O₂ molecules.", "Our list of phases has no other structure of this formula, so none was compared.", "The gap in r²SCAN+rVV10 is typically 20 to 30% too narrow, by our tests."], "values": {"formation_energy_eV_per_atom": -0.34, "energy_above_hull_meV_per_atom": 127, "cohesive_energy_eV_per_atom": 4.72, "band_gap_eV": 3.23, "gap_is_direct": false, "least_direct_gap_eV": 3.24, "density_g_per_cm3": 1.54, "volume_Å3_per_atom": 8.57, "magnetic_order": "none", "covalent_groups_of_non_metals_per_formula_unit": {"C18H24N4": 1, "C8H4O4": 1, "H2O": 4}, "dimensions_of_bonding": 2, "is_polar": false, "nearest_neighbours_Å": {"H–O": 0.98, "N–H": 1.02, "H–C": 1.08, "C–O": 1.26, "N–C": 1.33, "C–C": 1.39, "Zn–O": 2.1}, "neighbours": {"N1": "2 C at 1.33 and 1.34 Å (118° apart) and 1 Zn at 2.13 Å", "N2": "1 H at 1.02 Å and 2 C at 1.47 Å (C–N–C 114°)", "H1, H2, H3, H5, H6, H7, H8, H10, H12, H14, H15, H16 and H17": "1 C at 1.08 to 1.10 Å", "H4": "1 N at 1.02 Å, facing 1 O at 2.27 Å (N–H···O 149°)", "H9": "1 O at 0.98 Å, facing 1 O at 1.78 Å (O–H···O 152°)", "H11 and H18": "1 O at 0.98 to 0.99 Å, facing 1 O at 1.72 to 1.73 Å (O–H···O 161 to 167°)", "H13": "1 O at 0.99 Å, facing 1 N at 1.87 Å (O–H···N 169°)", "Zn": "4 O (2 at 2.10 and 2 at 2.14 Å) and 2 N at 2.13 Å [ZnO₄N₂ octahedron, angles 86 to 94°]", "C1 and C9": "1 H at 1.08 Å, 1 N at 1.33 to 1.34 Å and 1 C at 1.39 Å (N–C–C 122 to 124°)", "C2": "2 H at 1.09 and 1.10 Å (107° apart), 1 N at 1.47 Å and 1 C at 1.50 Å (N–C–C 109°)", "C3 and C4": "3 C at 1.39 to 1.50 Å", "C5": "2 O at 1.26 and 1.27 Å (125° apart) and 1 C at 1.50 Å", "C6, C7, C8 and C10": "1 H at 1.08 to 1.09 Å and 2 C at 1.39 to 1.40 Å (C–C–C 119 to 120°)", "C11": "1 H at 1.10 Å, 1 N at 1.47 Å and 2 C at 1.53 Å", "C12 and C13": "2 H at 1.09 to 1.10 Å (107° apart) and 2 C at 1.53 Å (C–C–C 111 to 112°)", "O1": "1 C at 1.27 Å and 1 Zn at 2.10 Å (C–O–Zn 121°)", "O2": "1 C at 1.26 Å", "O3": "2 H at 0.98 and 0.99 Å (111° apart) and 1 Zn at 2.14 Å", "O4": "2 H at 0.98 and 0.99 Å (108° apart)"}, "lowest_mixture_of_other_formulas": [{"formula": "NH3·H2O", "space_group": "Pbca", "share_of_atoms": 0.373, "formation_energy_eV_per_atom": -0.675}, {"formula": "C", "share_of_atoms": 0.313}, {"formula": "CH4", "space_group": "I-43m", "share_of_atoms": 0.167, "formation_energy_eV_per_atom": -0.258, "structure_is_from": "the Materials Project"}, {"formula": "H2O", "space_group": "R-3", "share_of_atoms": 0.12, "formation_energy_eV_per_atom": -1.067, "structure_is_from": "the Materials Project"}, {"formula": "ZnO", "space_group": "P6_3mc", "share_of_atoms": 0.027, "formation_energy_eV_per_atom": -1.665, "structure_is_from": "the Materials Project"}], "energy_above_that_mixture_meV_per_atom": 127}, "structure": {"cell": {"a": 8.058, "b": 7.982, "c": 11.141, "alpha": 89.4, "beta": 77.71, "gamma": 67.07}, "sites": [["N", "2i", 0.1067, 0.7274, 0.051], ["N", "2i", 0.2012, 0.5031, 0.6921], ["H", "2i", 0.0553, 0.3673, 0.3627], ["H", "2i", 0.0552, 0.393, 0.6056], ["H", "2i", 0.0954, 0.1966, 0.7894], ["H", "2i", 0.1676, 0.6065, 0.7574], ["H", "2i", 0.2081, 0.0054, 0.6332], ["H", "2i", 0.2321, 0.6557, 0.5381], ["H", "2i", 0.296, 0.2475, 0.1686], ["H", "2i", 0.2968, 0.0248, 0.4083], ["H", "2i", 0.3039, 0.989, 0.0238], ["H", "2i", 0.3207, 0.6297, 0.8976], ["H", "2i", 0.3191, 0.0479, 0.8834], ["H", "2i", 0.3044, 0.3444, 0.4531], ["H", "2i", 0.3376, 0.274, 0.7405], ["H", "2i", 0.3955, 0.7059, 0.6901], ["H", "2i", 0.4489, 0.3141, 0.9655], ["H", "2i", 0.4554, 0.5277, 0.3301], ["H", "2i", 0.487, 0.2549, 0.5292], ["H", "2i", 0.4772, 0.8793, 0.235], ["Zn", "1a", 0, 0, 0], ["C", "2i", 0.0244, 0.6909, 0.1591], ["C", "2i", 0.0251, 0.505, 0.6736], ["C", "2i", 0.0509, 0.0093, 0.373], ["C", "2i", 0.0852, 0.5211, 0.2062], ["C", "2i", 0.1039, 0.0229, 0.2371], ["C", "2i", 0.1164, 0.0046, 0.5749], ["C", "2i", 0.1668, 0.014, 0.4488], ["C", "2i", 0.2414, 0.3825, 0.1358], ["C", "2i", 0.2557, 0.5928, 0.9833], ["C", "2i", 0.3268, 0.4188, 0.0223], ["C", "2i", 0.3171, 0.5385, 0.5819], ["C", "2i", 0.4087, 0.3753, 0.4861], ["C", "2i", 0.4633, 0.5868, 0.6228], ["O", "2i", 0.027, 0.9096, 0.8178], ["O", "2i", 0.2731, 0.9677, 0.1857], ["O", "2i", 0.2814, 0.9698, 0.943], ["O", "2i", 0.3977, 0.144, 0.7557]], "relaxed_in": "r²SCAN+rVV10", "before_relaxation": {"source": "a measured one from the Crystallography Open Database", "space_group": "P-1", "cell": {"a": 8.22, "b": 8.351, "c": 11.224, "alpha": 86.85, "beta": 78.01, "gamma": 66.21}, "sites": [["N", "2i", 0.1014, 0.7342, 0.058], ["N", "2i", 0.2094, 0.4966, 0.6896], ["H", "2i", 0.039, 0.385, 0.364], ["H", "2i", 0.067, 0.407, 0.612], ["H", "2i", 0.082, 0.213, 0.791], ["H", "2i", 0.185, 0.571, 0.742], ["H", "2i", 0.194, 0.004, 0.623], ["H", "2i", 0.245, 0.64, 0.5418], ["H", "2i", 0.265, 0.28, 0.168], ["H", "2i", 0.268, 0.025, 0.418], ["H", "2i", 0.292, 0.988, 0.024], ["H", "2i", 0.3, 0.639, 0.919], ["H", "2i", 0.313, 0.022, 0.902], ["H", "2i", 0.32, 0.359, 0.459], ["H", "2i", 0.357, 0.25, 0.752], ["H", "2i", 0.411, 0.673, 0.68], ["H", "2i", 0.412, 0.344, 0.979], ["H", "2i", 0.462, 0.518, 0.34], ["H", "2i", 0.482, 0.279, 0.526], ["H", "2i", 0.49, 0.887, 0.238], ["Zn", "1a", 0, 0, 0], ["C", "2i", 0.0205, 0.6939, 0.1638], ["C", "2i", 0.035, 0.5028, 0.6714], ["C", "2i", 0.0459, 0.0135, 0.3739], ["C", "2i", 0.073, 0.5278, 0.2102], ["C", "2i", 0.0971, 0.0279, 0.2379], ["C", "2i", 0.1158, 0.0015, 0.5737], ["C", "2i", 0.1613, 0.0155, 0.4487], ["C", "2i", 0.2211, 0.3956, 0.1408], ["C", "2i", 0.2435, 0.604, 0.9922], ["C", "2i", 0.3061, 0.4347, 0.0307], ["C", "2i", 0.3207, 0.5365, 0.5808], ["C", "2i", 0.408, 0.3847, 0.4872], ["C", "2i", 0.4662, 0.5771, 0.6207], ["O", "2i", 0.0311, 0.9186, 0.8193], ["O", "2i", 0.2611, 0.9861, 0.1908], ["O", "2i", 0.2761, 0.9688, 0.9509], ["O", "2i", 0.4004, 0.1413, 0.7635]]}}, "measured": ["Measured at 190 K: a = 8.220 Å, b = 8.351 Å, c = 11.224 Å, α = 86.85°, β = 78.01° and γ = 66.21° (Sohail et al., New Journal of Chemistry, 2018; COD 7057528). The relaxed volume is 6.8% smaller. In the measured cell, the relaxed fractional coordinates put every atom but H within 0.18 Å of its measured place, and every H within 0.32 Å. A measured place of H is often rough, above all where it was found with X-rays, which hardly see H and put it too near the atom that it is bonded to."], "notes_on_the_results": {"notes": ["DFT reaches this structure both by itself and after a learned potential has taken the relaxation's first steps. No distortion of lower symmetry was looked for, except any that an order of spins or orbitals brings, so the crystal may be unstable against one.", "Its volume ends 7% smaller than in the measured structure from which it began. The calculation leaves out thermal and zero-point expansion.", "The strongest bonds, judged by their lengths, form layers and separate H₂O groups, and the shortest contact between those is H–O at 1.72 Å. Between atoms other than H it is O–O at 2.67 Å.", "No moments survive from a start with parallel spins.", "The band gap is indirect, from the zone-boundary point k = (0.5, 0, 0) to the zone-boundary point k = (0, 0, 0.5). The least direct gap lies at the zone-boundary point k = (0.5, 0, 0). Here k is in the reciprocal axes of the conventional cell."]}, "run_times": {"relaxation_and_ground_state": ["The learned potential PET-MAD, first guess at the structure, which DFT may not use (75 atoms): 88 s on 4 vCPUs (AMD EPYC).", "r²SCAN+rVV10 single point, 2 runs (75 atoms, 18 k-points, spin-polarised): 18 to 28 s each on 16 vCPUs (AMD EPYC).", "r²SCAN+rVV10 relaxation, 5 runs (75 atoms): from 15 s (18 k-points, 2 steps) to 53 s (18 k-points, 16 steps) on 16 vCPUs (AMD EPYC), summing to 2.5 min.", "r²SCAN+rVV10 single point with band energies, 2 runs (75 atoms, 18 k-points): 25 s (bands at 46 k-points) and 28 s (bands at 95 k-points) on 16 vCPUs (AMD EPYC).", "Together these used 72 vCPU-minutes."]}}